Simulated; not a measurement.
{"formula": "Ca2V2O7", "space_group": "C2/m", "property": "point defect", "of": {"defect": "Si on V's site"}, "method": {"name": "HSE06 supercell at one k-point, with the atoms held where r²SCAN left them after a search in PBEsol, and corrected for its size", "program": "VASP 6.6.1, with our DFT code for the band gap and the permittivities, and pydefect 0.10.1 for the correction"}, "notes": ["Charges from +1 to −1 were calculated, in a supercell of 66 atoms whose images lie 9.9 Å apart. There, at one mean-value k-point, away from Γ, VASP relaxed eleven defect structures with PBEsol, and then, with r²SCAN, the best at each charge that the defect held. A relaxation stops, often at its first step in the second functional, once it is predicted to gain under 4 meV more in the first or 8 meV in the second, and that gain is counted. One that runs out of steps may have up to 50 meV left. The size correction (after Kumagai and Oba) uses a static permittivity of 8.1 to 10.2 by axis.", "Each charge's spin was chosen at a k-point that splits degenerate levels, and in PBEsol unless another came close there, so a higher one may be the true one. Only the nearest neighbours are listed, so longer bonds may be left out.", "In such a compound of V, HSE06's gap may be too wide as well as too narrow, and the levels' depths err with it.", "The remaining notes are on the crystal's structure and ground state.", "In our tests on thirteen oxides of pentavalent V, the gap in r²SCAN was from 13% narrower than the measured one to 30% wider, and more often wider."], "caution": "Some of these results are doubtful; see the notes after them.", "values": {"host_band_gap_eV": 4.78, "stable_charges": null, "transition_levels": [{"charges": "+1/0", "above_valence_band_eV": null, "below_conduction_band_eV": null}, {"charges": "0/-1", "above_valence_band_eV": 1.54, "below_conduction_band_eV": 3.24}]}, "structure": {"cell": {"a": 7.221, "b": 9.262, "c": 4.951, "beta": 102.31}, "sites": [["Ca", "4g", 0, 0.3054, 0], ["V", "4i", 0.225, 0, 0.4105], ["O", "2c", 0, 0, 0.5], ["O", "4i", 0.3864, 0, 0.7123], ["O", "8j", 0.2408, 0.1503, 0.2227]], "relaxed_in": "r²SCAN", "starting_structure": "a calculated one from the Alexandria database"}, "ground_state": {"method": "r²SCAN", "program": "our DFT code", "energy_above_hull_meV_per_atom": 0, "magnetic_order": "none"}, "notes_on_the_results": {"notes": ["VASP then ran HSE06 on three of the defect's structures and on the perfect cell, with the atoms held. Those are the states that were stable in r²SCAN or might become so, and the hybrid hasn't tested any other charge. The valence-band top is the perfect cell's highest level, moved by r²SCAN's step from its k-point to the true top, and the gap of 4.8 eV is HSE06's by our DFT code.", "The study in r²SCAN has these doubts. At a charge of +1, but for the move of the valence-band top to HSE06's, holes are bound hardly more deeply than in the perfect crystal, if at all, and may lie on the host. So that charge isn't counted. Whether a charge more positive than 0 is stable isn't known, since that turns on an energy that this method can't give. The hybrid ran only on its structures, so a level beside a charge of +1 isn't settled here either.", "As the Fermi level rises through the gap, the defect's charge seems to go from +1 to 0, then −1. (+1/0) isn't settled, and came out 0.58 eV above the valence-band top and 4.20 eV below the conduction-band bottom. (0/−1) lies 1.54 eV above the valence-band top and 3.24 eV below the conduction-band bottom.", "Counting from the valence-band top, the study from r²SCAN's energies, in the same gap, has (+1/0) at 0.66 eV; (0/−1) at 1.61 eV. Not all of that study's levels are settled.", "At a charge of −1, it has 4 O at 1.62 to 1.71 Å, where V had 4 O at 1.69 to 1.77 Å. At a charge of 0, with one unpaired electron and 89% of the atoms' spin on two O, it has 4 O at 1.59 to 1.65 Å, where V had 4 O at 1.69 to 1.77 Å. At a charge of +1, with two unpaired electrons and 86% of the atoms' spin on four O, it has 4 O at 1.62 to 1.64 Å, where V had 4 O at 1.69 to 1.77 Å.", "At a charge of +1, HSE06 leaves a force of 0.8 eV/Å, net of any in the perfect cell, on an atom, so that state might gain up to some tenths of an eV by relaxing."], "on_the_method": {"known_error": "Only two deep acceptors' levels were checked, which were 0.06 and 0.13 eV deeper than measured."}}, "run_times": {"this_property": ["Our DFT code, r²SCAN single point (11 atoms, 60 k-points): 8 s on 4 vCPUs (AMD EPYC).", "Our DFT code, HSE06 single point with band energies (11 atoms, 36 k-points, bands at 4 k-points): 43 s on 16 vCPUs (AMD EPYC).", "Our DFT code, r²SCAN single point with band energies (11 atoms, 135 k-points, bands at 4 k-points): 10 s on 4 vCPUs (AMD EPYC).", "Our DFT code, r²SCAN DFPT Γ-point phonons, permittivity and Born charges with their ground state (11 atoms, 60 k-points, further k-points of its own for the field's response): 19 s on 16 vCPUs (AMD EPYC).", "pydefect, finite-size charge corrections, 12 runs: 2 to 4 s each on 4 vCPUs (Intel Xeon), summing to 34 s.", "Its runs, timed or not, include those on the perfect crystal, and the semilocal search for the defect's structures."]}}